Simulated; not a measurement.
{"fragment": "CH2", "formula": "CH2", "covered_by": "CH2CHCH2*, 3 in the cell, or 3.0 a nm²", "face": "Rh(111)", "about": "Part of a network of reactions for the thermal atomic layer deposition of Rh on itself. The slab was cut from the crystal at rev-vdW-DF2's lattice (a = 3.811 Å), and is 6.6 Å thick, with its lowest 50% of atoms held. In rev-vdW-DF2's tests of this slab with Cl, CO and an adatom, a finer k-mesh than the energies' moved an energy of adsorption by up to 0.01 eV (0.6%), a wider cell (where the site was the same) by 0.04 eV (2.1%), and more held layers by 0.06 eV (3.0%), where the percentages are of those energies' mean size. The clean slab has no moment in rev-vdW-DF2, but r²SCAN+rVV10 has a magnetic state that is 3 meV an atom lower, which isn't used.", "method": "Plane-wave PAW DFT in our DFT code. rev-vdW-DF2 made the structures and vibrations, from starts that learned potentials proposed, and r²SCAN+rVV10, optB88-vdW and RPBE are single points on those structures. optB88-vdW is close kin to rev-vdW-DF2, so their agreement shows little. RPBE has no dispersion, so it binds large fragments too weakly, to the slab and to each other. A star marks what is adsorbed. Energies are electronic, with no zero-point energy unless they say so. PET-MAD ran with D3 dispersion. The slab is Rh64, with its lowest 32 atoms held, in a cell of 1.01 nm² by 22.5 Å, with a dipole correction. Its k-mesh is 2×2 shifted for structures and 3×3 shifted for energies, which are extrapolated from a Gaussian smearing of 0.2 eV. Each energy had a search for lower electronic states. rev-vdW-DF2's also tested for a magnet, and the other methods have spin only where it found one. In a bond or a structure the slab's atoms are marked (s) and the layer's (l), and z is from the slab's highest atom under the layer alone. Atoms count as bonded within 1.22 times the sum of their covalent radii plus 0.1 Å, and hollows of different stacking aren't told apart. Wavenumbers are with the slab held still, so by the reduced mass the stretch of a bond to one of its atoms is too low, by up to about half where that atom is much the lighter. The layer is held still too, so the stretch of a heavy atom's bond to one of its light atoms can be several times too low. The layer's copies are spectators, and whatever the equation names is added to them. Every structure has that same count, which stay whole on the slab but are arranged anew, and its energy is taken against the layer alone, as its own search arranged it, which needn't be the lowest way. What is added can squeeze the spectators into the rest of a small cell, which can cost more than on a wide face at this coverage. Only a metal atom that is added, bare or in a complex, may bond to spectators, and not if one of its ligands is their like. Any other bond to one counts as another species, and so as another step. Whether such a layer would form, or last at a process's temperature, isn't tested here.", "the_layer_alone_in_rev-vdW-DF2": {"copies_by_their_bonds": {"C to 1 Rh (×3)": 3}}, "known_errors": ["Against 9 binding energies of H, O and small molecules on Ru, Rh and Ir, derived from measurements, the mean absolute error was 0.33 eV (29% of the mean size) in rev-vdW-DF2, 0.49 (43%) in r²SCAN+rVV10, 0.33 (29%) in optB88-vdW and 0.29 (25%) in RPBE. In rev-vdW-DF2, all of them were too strong. RPBE's error is mostly that of NH₃ and two alkanes, which it binds too weakly or not at all. In rev-vdW-DF2, 7 differences between them of over 0.2 eV (0.61 on average) were 25% off, and 100% had the right sign. So rev-vdW-DF2 missed our pass mark (0.2 eV and 25%, with differences under 50% off and 85% right in sign). Trends between faces are barely tested. No measured case had a halogen, a precursor or a large ligand, or was on Mo or a compound.", "That check is of clean faces. Among spectators only two values were checked, water's binding among O on Ru and CO's barrier to burning among O on Rh (with 0.44 of a layer, against the measured 0.5), and the mean absolute error was 0.18 eV (20% of the mean size) in rev-vdW-DF2, 0.33 (37%) in r²SCAN+rVV10, 0.18 (21%) in optB88-vdW and 0.27 (30%) in RPBE. These are too few for a pass.", "A lower arrangement may exist. A fragment that is no step's reactant has seldom had such a start.", "Of 161 random states and tops on covered faces, a search twice as long from another seed found one lower by over 0.1 eV for 29 (18%), by 1.12 eV at most, and only a higher one for 25. It found one for 1 of the 2 that had none.", "In 14 random cases with no spin in the narrower cells, VASP's r²SCAN+rVV10 gave the saddles' heights over their two ends within 0.008 eV of this program's on average (1.0% of their mean size), and 0.04 eV at worst."], "search": "The learned potential PET-MAD relaxed 72 starts, and then 32 changes to the lowest. Some were set aside, as a spectator broke up (15 starts); it bonded to a spectator (2 starts). Another learned potential relaxed the lowest again. DFT relaxed 5 of the proposed structures.", "reaction": "CH4(g) → CH2* + H2(g)", "its_energy_eV": {"covered": {"rev-vdW-DF2": 0.8, "r²SCAN+rVV10": 0.74, "optB88-vdW": 0.9, "RPBE": 1.56, "range": "0.82 eV, 82% of their mean size (0.16 eV without RPBE)", "signs": "agree"}, "clean": {"rev-vdW-DF2": 0.66, "r²SCAN+rVV10": 0.62, "optB88-vdW": 0.75, "RPBE": 1.19}}, "rise_from_the_clean_face_eV": {"rev-vdW-DF2": 0.14, "r²SCAN+rVV10": 0.12, "optB88-vdW": 0.15, "RPBE": 0.37, "range": "0.25 eV, 128% of their mean size (0.03 eV without RPBE)", "signs": "agree"}, "in_rev-vdW-DF2": {"bonded": "C to 3 Rh; H to 1 Rh", "bonded_on_the_clean_face": "C to 3 Rh; H to 1 Rh", "bonds_to_the_slab_Å": {"C1–Rh(s)": [2.01, 2.02, 2.16], "H2–Rh(s)": [1.79]}, "own_bonds_Å": {"C1–H2": 1.22, "C1–H3": 1.11}, "bader_charge_e": -0.32, "bader_charges_e": {"C1": -0.37, "H2": -0.01, "H3": 0.06}, "work_function_eV": {"the_layer_alone": 4.13, "with_it": 4.08}, "wavenumbers_cm-1": "250 360 419 509 613 689 1487 1896 2919", "to_the_nearest_spectators_Å": ["H2–H(l) 2.57", "H3–H(l) 3.05", "C1–H(l) 3.32"], "structure_Å": "C1 0.00 0.00 1.20; H2 -0.99 -0.61 1.56; H3 0.41 0.24 2.20; Rh(s) -1.45 -0.85 -0.15; Rh(s) -0.11 1.52 -0.12; Rh(s) 1.26 -0.85 -0.11; H(l) -3.19 0.57 2.17; H(l) 0.96 3.23 2.45; H(l) -1.10 2.85 2.50"}, "run_times": ["a search for a fragment's layers with the learned potential PET-MAD (136 atoms): 3,012 s on 16 vCPUs (AMD EPYC).", "anneals by molecular dynamics, and relaxations with a learned potential, and not DFT (88 atoms): 107 s on one shared H100.", "relaxations with a learned potential, and not DFT, 2 runs (88 to 91 atoms): 1 to 2 s each on one shared H100.", "rev-vdW-DF2 relaxation of a slab in our DFT code, 9 runs (88 to 91 atoms): 83 to 335 s each on 16 vCPUs (AMD EPYC, Intel Xeon).", "rev-vdW-DF2 single point on a slab in our DFT code, with a search for lower electronic states, 5 runs (88 to 91 atoms): 24 to 411 s each on 16 vCPUs (AMD EPYC).", "a search for a fragment's poses with the learned potential PET-MAD (67 atoms): 74 s on 16 vCPUs (AMD EPYC).", "a search for a fragment's poses among spectators with the learned potential PET-MAD (91 atoms): 432 s on 16 vCPUs (Intel Xeon).", "r²SCAN+rVV10 single point on a slab in our DFT code, with a search for lower electronic states, 2 runs (88 to 91 atoms): 127 to 326 s each on 16 vCPUs (AMD EPYC, Intel Xeon).", "optB88-vdW single point on a slab in our DFT code, with a search for lower electronic states, 2 runs (88 to 91 atoms): 74 to 103 s each on 16 vCPUs (AMD EPYC, Intel Xeon).", "RPBE single point on a slab in our DFT code, with a search for lower electronic states, 2 runs (88 to 91 atoms): 41 to 87 s each on 16 vCPUs (AMD EPYC, Intel Xeon).", "rev-vdW-DF2 force constants of an adsorbate by finite differences in our DFT code (91 atoms): 733 s on 16 vCPUs (Intel Xeon)."]}